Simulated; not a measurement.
{"material": "amorphous SiO₂/largely crystalline HfO₂ with an oxide layer of B", "family": "dipole layers between amorphous silica and largely crystalline hafnia", "design": {"dopant": "B", "codopant": null, "share": 50}, "added_cations_1e14_per_cm2": {"B": 7.26}, "method": "Learned potentials made this structure. NEP89 quenched the two films, and PET-MAD relaxed them, and then, with every mass set to 25 u, melted the middle of the stack at 5000 K, held it at 3200 K for 4.5 ps, cooled it to 1400 K in 9 ps and then to 100 K, and relaxed it. r²SCAN at 500 eV (PAW, Γ point, dipole correction) then relaxed it for up to 12 steps, towards 0.12 eV/Å. Atoms tagged 0 stayed where the potentials put them, and those tagged 2 moved as one body. A threshold shift is the vacuum step of a blank, which is the same stack with a layer of HfO₂, less this stack's.", "check_against_measurements": "This method missed its check: for six elements, differences between mean shifts were 0.32 V off, where 0.25 was allowed and predicting no change gives 0.44. That supports a large change's direction, and not its size. The other quantities are unchecked. No measured shift was compared for B.", "limits": "There is no silicon channel, gate metal or fixed charge, and the layer was put at the interface by hand. The potentials have no explicit long-range electrostatics. PET-MAD's energies favour large dipoles more than r²SCAN's do, so it probably exaggerates differences between layers. The slab's free faces can set its gap.", "note": "This is one small glass. Its step scatters by about 0.8 V from glass to glass, so only the mean of many is a prediction. A state's shares are as the DFT code divides it among the atoms, and another division would give other shares.", "caution": "Some of these results are doubtful; see the notes after them.", "zero_of_the_shifts": "The blank only adds HfO₂ to HfO₂, which should shift nothing, yet its vacuum step lies 0.26 ± 0.05 V from that of the stack with no layer, for an unknown cause. So the zero of these shifts is unsure by about that much, and those from the blank were mostly more negative than the measured ones. This layer's mean shift is negative from the blank and positive from the stack with no layer, so the calculation doesn't show which way it moves a threshold.", "threshold_shift_of_all_cells_V": {"mean": -0.07, "standard_error": 0.08, "cells": 127, "mean_from_the_stack_with_no_layer": 0.189}, "r2SCAN": {"vacuum_step_hafnia_less_silica_eV": -1.532, "slab_gap_eV": 4.168, "highest_filled_state_shares": {"O": 0.95, "Si": 0.0, "Hf": 0.05, "B": 0.0}, "lowest_empty_state_shares": {"O": 0.39, "Si": 0.0, "Hf": 0.61, "B": 0.0}, "threshold_shift_V": 0.166, "largest_force_left_eV_per_angstrom": 0.055, "dopants": {"B": {"effective_coordination_number": 2.99, "oxygen_bond_angstrom": 1.366, "share_of_its_oxygens_on_Si": 0.58, "share_of_its_oxygens_on_Hf": 0.21}}, "Si_O_Si_bridges": 41, "oxygens_on_one_Si": 14, "O_O_bonds": 0}, "structure_from_the_learned_potentials": {"cell_angstrom": [10.5, 10.5, 29.0], "elements": "O O O O O Si Si O Si Si Si Si O O O O O O Si O O O Si O Si Si O Si Si O O O O O O Si O O O O Si O O O O Si Si Si O O O Si Si Si O O O O O O O Si O O O Si O O Si Si O O Hf O O O Hf Hf O O O O Hf O O Hf O O Hf O Hf O O O Hf O O O O O Hf Hf O O O O O O O Hf O O O O O O O Hf Hf Hf Hf O O O O O Hf O O Hf Hf O O Hf Hf O O Hf Hf O Hf Hf O O B O O B B O O O B O O O O O B O B O B B", "tags": "00011101110100101100001110110011101000110001010010101100001001111000111112211211212111211122221112222112222221121112112221112222221211211211122111111111111111111111", "positions_angstrom": [[0.65, 7.372, 8.909], [7.923, 1.244, 9.138], [8.606, 9.774, 6.125], [0.586, 1.766, 14.283], [1.863, 0.694, 12.128], [7.564, 7.167, 10.241], [7.054, 9.508, 6.568], [6.522, 8.339, 10.71], [7.748, 2.868, 9.45], [5.874, 5.595, 11.988], [3.577, 5.791, 7.5], [1.123, 8.383, 14.96], [9.646, 9.429, 8.433], [1.666, 3.479, 5.573], [9.052, 7.748, 10.428], [0.365, 2.667, 7.671], [0.194, 3.208, 12.012], [8.982, 7.275, 13.795], [6.63, 6.561, 7.303], [2.725, 1.775, 7.195], [2.504, 6.864, 6.901], [7.392, 6.573, 8.748], [0.063, 3.215, 14.801], [10.2, 1.162, 10.601], [5.042, 2.36, 10.566], [6.426, 0.661, 8.875], [5.565, 6.782, 13.015], [9.535, 2.178, 11.629], [10.016, 9.482, 6.865], [9.395, 3.806, 5.8], [8.506, 3.133, 10.838], [7.245, 5.908, 11.197], [1.414, 9.802, 14.322], [0.58, 0.2, 6.682], [5.376, 0.798, 10.127], [1.262, 1.297, 7.684], [8.175, 3.65, 8.113], [7.003, 2.709, 5.874], [6.212, 3.25, 9.851], [4.614, 5.436, 10.976], [0.353, 3.848, 6.524], [1.536, 0.612, 9.113], [5.041, 6.431, 7.592], [0.997, 4.357, 14.062], [3.737, 4.37, 6.754], [8.69, 8.388, 14.977], [5.783, 1.675, 6.183], [3.136, 2.977, 6.189], [8.971, 1.211, 12.798], [4.432, 2.27, 5.456], [8.968, 3.341, 14.443], [7.929, 3.869, 6.527], [3.284, 4.728, 10.369], [1.069, 0.34, 10.683], [6.676, 9.743, 8.141], [6.801, 7.912, 6.398], [5.627, 1.62, 7.818], [6.175, 0.134, 5.742], [6.145, 4.34, 12.942], [0.434, 5.36, 7.141], [0.163, 8.031, 6.448], [10.241, 8.482, 9.63], [0.675, 9.261, 10.713], [3.647, 3.123, 10.172], [10.208, 8.363, 15.839], [0.928, 6.899, 7.354], [2.892, 5.455, 8.931], [7.207, 5.324, 6.416], [1.791, 0.797, 13.821], [0.818, 4.615, 12.447], [2.101, 4.885, 11.486], [10.243, 5.834, 12.354], [10.183, 2.6, 18.136], [1.574, 0.245, 21.531], [10.318, 8.35, 23.541], [6.774, 6.444, 19.602], [7.034, 7.969, 17.946], [3.321, 1.661, 22.014], [7.696, 9.936, 11.99], [4.021, 8.123, 14.143], [6.823, 0.291, 23.486], [1.686, 1.542, 17.798], [10.319, 6.91, 22.018], [1.574, 9.216, 17.821], [4.946, 1.209, 17.616], [8.676, 5.384, 19.375], [5.07, 8.024, 21.727], [3.322, 9.335, 19.577], [1.675, 0.148, 19.401], [5.847, 3.851, 18.622], [5.071, 9.498, 23.116], [8.582, 5.496, 21.532], [3.32, 0.292, 23.487], [8.567, 8.022, 21.73], [3.294, 1.986, 16.668], [3.379, 1.264, 19.941], [8.745, 6.619, 17.859], [6.817, 8.35, 23.544], [5.07, 2.776, 21.724], [6.822, 5.54, 23.486], [5.071, 4.247, 23.115], [1.629, 5.358, 19.482], [10.4, 9.405, 19.703], [10.323, 5.541, 23.491], [3.321, 5.542, 23.489], [3.321, 8.352, 23.542], [8.582, 0.244, 21.532], [1.573, 5.494, 21.532], [10.323, 0.29, 23.489], [10.385, 8.013, 18.223], [8.394, 3.666, 18.434], [8.571, 2.773, 21.729], [3.323, 6.761, 19.859], [10.387, 1.422, 19.857], [8.676, 9.12, 17.921], [1.57, 8.023, 21.731], [0.267, 3.339, 16.385], [3.173, 7.931, 18.102], [3.319, 6.912, 22.016], [6.818, 6.911, 22.018], [1.571, 9.497, 23.117], [5.062, 8.673, 17.802], [6.795, 1.358, 19.792], [0.055, 4.186, 19.336], [5.075, 0.248, 21.531], [10.322, 3.1, 23.539], [8.571, 9.496, 23.116], [6.819, 3.102, 23.54], [1.573, 2.773, 21.727], [1.573, 4.246, 23.116], [8.603, 10.472, 19.442], [3.323, 3.101, 23.541], [6.818, 9.348, 19.516], [4.809, 5.207, 19.421], [6.82, 1.663, 22.016], [10.291, 6.698, 19.916], [8.682, 1.234, 17.857], [8.574, 4.246, 23.116], [5.015, 10.468, 19.377], [4.25, 5.997, 17.519], [6.862, 2.374, 17.912], [10.322, 1.66, 22.015], [5.072, 5.497, 21.53], [3.147, 4.146, 19.417], [3.492, 7.234, 15.006], [5.62, 9.138, 12.775], [8.612, 9.841, 14.221], [7.717, 2.858, 14.792], [10.175, 6.816, 13.297], [3.024, 1.288, 14.807], [3.847, 5.943, 15.206], [7.429, 8.066, 15.897], [6.071, 2.984, 12.978], [1.478, 6.623, 17.944], [3.664, 3.902, 16.437], [0.876, 7.312, 13.767], [5.199, 2.307, 12.171], [2.45, 7.798, 15.781], [3.907, 5.239, 16.399], [6.863, 2.322, 13.836], [6.612, 9.135, 11.826], [7.244, 2.83, 16.043], [8.398, 10.497, 13.028], [5.08, 8.0, 13.284]]}, "structure_after_r2SCAN": {"cell_angstrom": [10.5, 10.5, 29.0], "elements": "O O O O O Si Si O Si Si Si Si O O O O O O Si O O O Si O Si Si O Si Si O O O O O O Si O O O O Si O O O O Si Si Si O O O Si Si Si O O O O O O O Si O O O Si O O Si Si O O Hf O O O Hf Hf O O O O Hf O O Hf O O Hf O Hf O O O Hf O O O O O Hf Hf O O O O O O O Hf O O O O O O O Hf Hf Hf Hf O O O O O Hf O O Hf Hf O O Hf Hf O O Hf Hf O Hf Hf O O B O O B B O O O B O O O O O B O B O B B", "tags": "00011101110100101100001110110011101000110001010010101100001001111000111112211211212111211122221112222112222221121112112221112222221211211211122111111111111111111111", "positions_angstrom": [[0.65, 7.372, 8.909], [7.923, 1.244, 9.138], [8.606, 9.774, 6.125], [0.655, 2.043, 14.2], [1.848, 0.812, 12.052], [7.57, 7.188, 10.229], [7.054, 9.508, 6.568], [6.559, 8.403, 10.642], [7.736, 2.87, 9.439], [5.847, 5.685, 11.98], [3.577, 5.791, 7.5], [1.015, 8.561, 14.716], [9.646, 9.429, 8.433], [1.666, 3.479, 5.573], [9.055, 7.766, 10.421], [0.365, 2.667, 7.671], [0.228, 3.344, 11.879], [8.898, 7.351, 13.56], [6.63, 6.561, 7.303], [2.725, 1.775, 7.195], [2.504, 6.864, 6.901], [7.392, 6.573, 8.748], [0.072, 3.484, 14.655], [10.201, 1.262, 10.524], [5.02, 2.378, 10.534], [6.426, 0.661, 8.875], [5.544, 6.946, 12.912], [9.572, 2.284, 11.569], [10.016, 9.482, 6.865], [9.395, 3.806, 5.8], [8.479, 3.19, 10.82], [7.24, 5.952, 11.21], [1.27, 10.049, 14.264], [0.58, 0.2, 6.682], [5.367, 0.81, 10.122], [1.262, 1.297, 7.684], [8.175, 3.65, 8.113], [7.003, 2.709, 5.874], [6.198, 3.25, 9.821], [4.647, 5.476, 10.915], [0.353, 3.848, 6.524], [1.536, 0.612, 9.113], [5.041, 6.431, 7.592], [0.971, 4.632, 13.91], [3.737, 4.37, 6.754], [8.604, 8.448, 14.751], [5.783, 1.675, 6.183], [3.136, 2.977, 6.189], [9.078, 1.293, 12.75], [4.432, 2.27, 5.456], [8.997, 3.552, 14.227], [7.929, 3.869, 6.527], [3.316, 4.757, 10.345], [1.033, 0.391, 10.654], [6.676, 9.743, 8.141], [6.801, 7.912, 6.398], [5.627, 1.62, 7.818], [6.175, 0.134, 5.742], [6.014, 4.449, 12.984], [0.434, 5.36, 7.141], [0.163, 8.031, 6.448], [10.245, 8.493, 9.628], [0.633, 9.314, 10.718], [3.631, 3.148, 10.14], [10.117, 8.426, 15.604], [0.928, 6.899, 7.354], [2.892, 5.455, 8.931], [7.207, 5.324, 6.416], [1.775, 0.985, 13.724], [0.805, 4.778, 12.294], [2.145, 5.0, 11.433], [10.227, 5.976, 12.114], [10.116, 2.813, 17.898], [1.519, 0.458, 21.223], [10.264, 8.564, 23.233], [6.713, 6.66, 19.312], [6.951, 8.149, 17.68], [3.267, 1.875, 21.707], [7.707, 10.12, 11.818], [3.896, 8.32, 13.834], [6.768, 0.505, 23.178], [1.621, 1.756, 17.515], [10.265, 7.124, 21.71], [1.513, 9.421, 17.514], [4.921, 1.43, 17.334], [8.626, 5.588, 19.092], [5.015, 8.238, 21.42], [3.261, 9.549, 19.271], [1.612, 0.352, 19.093], [5.799, 4.072, 18.332], [5.016, 9.711, 22.808], [8.527, 5.71, 21.224], [3.266, 0.506, 23.18], [8.513, 8.236, 21.422], [3.267, 2.219, 16.464], [3.326, 1.481, 19.622], [8.693, 6.803, 17.577], [6.762, 8.564, 23.236], [5.016, 2.989, 21.416], [6.767, 5.754, 23.179], [5.016, 4.461, 22.807], [1.568, 5.568, 19.178], [10.333, 9.619, 19.389], [10.269, 5.755, 23.183], [3.266, 5.756, 23.181], [3.267, 8.566, 23.234], [8.527, 0.458, 21.224], [1.518, 5.708, 21.224], [10.268, 0.504, 23.181], [10.314, 8.21, 17.928], [8.331, 3.842, 18.229], [8.516, 2.987, 21.421], [3.263, 6.973, 19.553], [10.33, 1.624, 19.57], [8.589, 9.311, 17.622], [1.515, 8.236, 21.423], [0.232, 3.684, 16.227], [3.116, 8.145, 17.801], [3.264, 7.126, 21.709], [6.764, 7.125, 21.71], [1.516, 9.711, 22.809], [4.999, 8.896, 17.497], [6.746, 1.564, 19.49], [-0.009, 4.4, 19.084], [5.021, 0.462, 21.223], [10.268, 3.314, 23.231], [8.516, 9.71, 22.809], [6.764, 3.315, 23.232], [1.519, 2.987, 21.42], [1.518, 4.46, 22.808], [8.531, 10.675, 19.13], [3.268, 3.314, 23.233], [6.749, 9.549, 19.234], [4.747, 5.419, 19.116], [6.765, 1.877, 21.708], [10.239, 6.914, 19.617], [8.628, 1.444, 17.544], [8.519, 4.46, 22.808], [4.96, 10.679, 19.082], [4.23, 6.223, 17.211], [6.81, 2.596, 17.621], [10.267, 1.873, 21.707], [5.017, 5.711, 21.222], [3.091, 4.363, 19.081], [3.384, 7.418, 14.7], [5.657, 9.299, 12.649], [8.553, 9.918, 14.059], [7.748, 3.082, 14.574], [10.107, 6.983, 13.025], [3.063, 1.424, 14.648], [3.782, 6.145, 14.908], [7.327, 8.13, 15.639], [6.035, 3.087, 12.912], [1.422, 6.831, 17.65], [3.65, 4.116, 16.153], [0.772, 7.604, 13.434], [5.148, 2.398, 12.138], [2.344, 7.943, 15.487], [3.878, 5.455, 16.102], [6.958, 2.429, 13.631], [6.648, 9.27, 11.704], [7.205, 3.19, 15.791], [8.414, 10.614, 12.888], [5.046, 8.175, 13.1]]}, "notes_on_the_results": {"known_limit": "The melt's height was fixed by an assumed volume for each oxide, mostly near its crystal's, so the added thickness largely repeats that input, and says little about which volumes suit a glass. Also, the blank's own HfO₂ opens about two Si–O–Si bridges a cell, and leaves about four more oxygens on one Si, so a gain in bridges against the blank needn't mean that a layer makes any. "}, "run_times": ["melt and quench of 2 cells with the learned potential PET-MAD, 64 runs (164 atoms): 2,351 to 4,803 s each on 4 vCPUs (AMD EPYC, Intel Xeon).", "r²SCAN relaxation, 128 runs (164 atoms): 96 to 655 s each on 16 vCPUs (AMD EPYC, Intel Xeon).", "HSE06 single point, 4 runs (164 atoms): 414 to 902 s each on 16 vCPUs (AMD EPYC, Intel Xeon)."]}